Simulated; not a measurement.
{"formula": "PtTe", "space_group": "R-3m", "property": "core-level shift in X-ray photoemission", "of": {"line": "Pt 4f", "reference": "platinum, in space group 225"}, "method": {"name": "r²SCAN without spin–orbit coupling, with a core electron lifted to the Fermi level on one atom in a supercell of 64 atoms, and the valence electrons relaxed (ΔSCF). Our own script subtracts the reference crystal's result", "program": "VASP 6.6.1", "known_error": "In our tests on 43 lines of metals it missed the measured shifts by 0.3 eV on average, and Pd's and Pt's in intermetallics were about 0.6 too high."}, "notes": ["A positive shift is a higher binding energy than the reference's. The initial-state part is from the level's depth in the ground state, and the screening part is positive where the hole is screened less well than in the reference. Satellites, vibrations and surfaces are left out.", "The level's depth is from the crystal's own cell, and the screening part from two runs of the supercell with the same settings, with the hole and without. There the hole's atom is a species of its own, and the others may have softer PAW files.", "The reference was calculated at its measured structure."], "caution": "The crystal's structure or ground state is in some doubt; see the notes after the results.", "values": {"binding_energy_from_the_fermi_level_eV": 71.75, "binding_energy_shift_eV": 0.68, "initial_state_part_eV": -0.01, "screening_part_eV": 0.68, "counted_from": "the Fermi level", "reference_counted_from": "the Fermi level"}, "structure": {"cell": {"a": 3.964, "c": 20.212}, "sites": [["Pt", "6c", 0, 0, 0.1301], ["Te", "6c", 0, 0, 0.4024]], "relaxed_in": "r²SCAN+rVV10", "starting_structure": "a measured one from the Crystallography Open Database"}, "ground_state": {"method": "r²SCAN+rVV10", "program": "our DFT code", "energy_above_hull_meV_per_atom": 0, "magnetic_order": "none"}, "notes_on_the_results": {"notes": ["The remaining notes are on the crystal's structure and ground state.", "Learned potentials relaxed some other structures of this formula and put them higher, and DFT didn't calculate them, so one may still be lower."]}, "run_times": {"this_property": ["VASP, r²SCAN ground state with its core levels, 2 runs: 17 s (1 atom, 24×24×24 k-mesh) and 54 s (4 atoms, 2,704 k-points) on 16 vCPUs (AMD EPYC).", "VASP, r²SCAN ΔSCF core-level binding energy from a ground state and a core-hole run, 2 runs: 4.8 min (27 atoms, 4×4×4 k-mesh) and 12 min (64 atoms, 3×3×3 k-mesh) on 16 vCPUs (AMD EPYC).", "Together these used 4.8 vCPU-hours.", "Its runs, timed or not, include those on its reference."]}}